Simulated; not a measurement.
{"material": "R-3m As(0001) on Fd-3m YPt₂(111)", "family": "joints between two conductors", "design": {"substrate": "YPt2", "film": "As", "fit": 1}, "method": "One abrupt interface between two stoichiometric slabs in vacuum, at 0 K, with the film strained to the substrate. Indices are on the axes of each space group's standard setting. Each crystal was relaxed beforehand in r²SCAN+rVV10 in VASP. The learned potential PET-MAD ranked its faces and endings, and with D3 chose the arrangement, and but for magnetic metals and some other magnets set the film's thinning and inner displacements and each slab's far face, which DFT holds as they are. r²SCAN+rVV10 in our DFT code (PAW, 480 eV, dipole correction) relaxed up to 6 Å on each side of the interface, and the same atoms of each slab alone, for up to three pairs of endings. The values are those of the pair with the highest work of separation less the cost of its two cuts, which is the potential's less what the bare slabs gain in DFT.", "check_against_measurements": {"summary": "The works were compared with published values for 30 pairs. The 6 pairs of solid elements, whose values rest on estimated surface energies, were 0.27 J/m² off (root mean square), but the 24 of a metal on a carbide, nitride or boride, mostly measured as liquid drops and then raised by 28% (the median by which the solid metals' calculated surface energies exceed their liquids' measured surface tensions), were 1.3 J/m² too high on average, and their differences hardly beat predicting none (1.15 against 1.26 J/m²). The work functions of 41 faces, nearly all of elements, were 0.31 eV off, and 0.11 eV too low on average. Works between other compounds, and the distance, are unchecked. About a fifth of the library was added after this comparison: most of its magnets, ordered alloys and semimetals, every crystal of over 24 atoms, and those with Pr, Nd or a noble gas.", "properties": {"work of separation": {"bar": "missed, with an error in a change of 1.18 J/m², against a bar of 0.45 and 1.44 for predicting no change", "least_change_taken_as_resolved": "1.45 J/m²"}, "contact potential": {"bar": "missed, with an error in a change of 0.41 eV, against a bar of 0.30 and 0.82 for predicting no change", "least_change_taken_as_resolved": "0.45 eV"}}}, "warnings": ["Nothing tests how far the two crystals would react in time, or whether this interface could be grown. Other faces, endings or oxygen contents can give very different values."], "caution": "Some of these results are doubtful; see the notes after them.", "substrate": {"formula": "YPt2", "space_group": "Fd-3m", "lattice_lengths_A": [7.633, 7.633, 7.633], "face": "(111)", "cells_in_the_ending": 1, "outer_planes_before_relaxing": "Y, Pt at 0.6 Å, Y at 1.1 Å, Pt₃ at 2.8 Å", "on_the_relaxed_bare_face": "each element's outermost atom lies at a depth of 0.0 Å for Y and 0.4 Å for Pt", "bare_work_function_eV": 3.8}, "film": {"formula": "As", "space_group": "R-3m", "lattice_lengths_A": [3.765, 3.765, 10.711], "face": "(0001)", "cells_in_the_ending": 1, "outer_planes_before_relaxing": "As, As at 1.3 Å", "note": "The lattice lengths are the unstrained crystal's, and the bare levels the strained film's.", "bare_work_function_eV": 4.25}, "fit": "9 cells of As(0001) on 4 of YPt₂(111), with [2-1-10] along [10-1], in 100.9 Å² and 144 atoms; the film is strained by −4.4% and −4.4% in the plane and +9.4% along its normal", "values": {"work_of_separation_J_per_m2": 1.7, "shortest_distance_across_A": 2.37, "contact_potential_eV": 0.45}, "standard_errors": {}, "definitions": {"work_of_separation_J_per_m2": "The energy to part the interface into two relaxed slabs, with the film still strained.", "shortest_distance_across_A": "The shortest distance between an atom of the substrate and one of the film.", "contact_potential_eV": "The film's work function less the substrate's, on the bare faces that join."}, "search": ["the learned potential PET-MAD, with D3's dispersion, relaxed 48 placings of 3 pairs of endings, and has a work of separation of 1.84 J/m² for this one", "YPt₂ ends, before relaxing and in one cell of its face, in Y, Pt at 0.6 Å, Y at 1.1 Å, Pt₃ at 2.8 Å", "As ends, before relaxing and in one cell of its face, in As, As at 1.3 Å"], "other_endings": ["in the same DFT with YPt₂ ending in Pt₃, Y at 1.7 Å, Pt at 2.2 Å, Y at 2.8 Å, which ranks 0.29 J/m² behind: contact potential −0.68 eV and work of separation 1.42 J/m², with a bare work function of 4.93 eV for YPt₂ and As–Pt nearest across (its joined cell's furthest atom, of As, moved 0.52 Å)", "in the same DFT with YPt₂ ending in Y, Pt₃ at 1.7 Å, which ranks 0.64 J/m² behind: contact potential +1.59 eV and work of separation 1.10 J/m², with a bare work function of 2.66 eV for YPt₂ and As–Pt nearest across (its joined cell's furthest atom, of As, moved 2.15 Å; less sure, for a rearranged joined cell and the start of a reaction or of mixing)"], "bonding": "shortest distance across 2.37 Å (As–Pt, the film's atom first); contacts within 1.17 times their covalent radii and 0.7 Å of both atoms' shortest: As–Pt 5.9 per nm² at 2.37–2.89 Å, As–Y 16.8 per nm² at 2.81–3.50 Å", "structure": {"cell_A": [[10.794, 0.0, 0.0], [-5.397, 9.348, 0.0], [0.0, 0.0, 40.96]], "symbols": "Pt Pt Pt Y Pt Y Pt Pt Pt Y Pt Y Pt Pt Pt Y Pt Y Pt Pt Pt Y Pt Y Pt Pt Pt Y Pt Y Pt Pt Pt Y Pt Y Pt Pt Pt Y Pt Y Pt Pt Pt Y Pt Y Pt Pt Pt Y Pt Y Pt Pt Pt Y Pt Y Pt Pt Pt Y Pt Y Pt Pt Pt Y Pt Y As As As As As As As As As As As As As As As As As As As As As As As As As As As As As As As As As As As As As As As As As As As As As As As As As As As As As As As As As As As As As As As As As As As As As As As As", "substrate_atoms": 72, "positions_from_the_learned_potential_A": [[1.38, 2.33, 6.72], [4.03, 2.33, 6.72], [2.7, 0.03, 6.72], [0.0, 0.0, 7.83], [-0.0, 3.11, 8.84], [2.7, 1.56, 9.3], [-1.35, 3.9, 11.0], [1.35, 3.9, 11.0], [-0.0, 1.56, 11.0], [2.7, 1.56, 12.65], [-5.35, 9.33, 13.2], [-0.0, 3.11, 13.58], [4.04, 0.77, 15.46], [1.36, 0.78, 15.45], [2.71, 3.11, 15.36], [-0.01, 3.15, 16.75], [2.7, 1.63, 17.7], [10.76, 0.06, 18.09], [-1.32, 7.0, 6.72], [1.33, 7.0, 6.72], [-0.0, 4.71, 6.72], [-2.7, 4.68, 7.83], [-2.7, 7.79, 8.84], [0.0, 6.23, 9.3], [-4.05, 8.57, 11.0], [-1.35, 8.57, 11.0], [-2.7, 6.23, 11.0], [0.0, 6.23, 12.65], [-2.7, 4.7, 13.21], [-2.7, 7.79, 13.66], [1.33, 5.45, 15.33], [-1.36, 5.5, 15.46], [-0.01, 7.8, 15.44], [-2.7, 7.81, 16.93], [0.13, 6.24, 17.69], [8.1, 4.62, 18.01], [6.77, 2.33, 6.72], [9.42, 2.33, 6.72], [8.1, 0.03, 6.72], [5.4, 0.0, 7.83], [5.4, 3.11, 8.84], [8.1, 1.56, 9.3], [4.05, 3.9, 11.0], [6.75, 3.9, 11.0], [5.4, 1.56, 11.0], [8.1, 1.56, 12.65], [-0.05, 9.33, 13.2], [5.4, 3.11, 13.58], [9.44, 0.79, 15.32], [6.75, 0.8, 15.32], [8.1, 3.12, 15.4], [5.41, 3.15, 16.75], [8.1, 1.48, 17.62], [5.44, 0.05, 18.1], [4.07, 7.0, 6.72], [6.72, 7.0, 6.72], [5.4, 4.71, 6.72], [2.7, 4.68, 7.83], [2.7, 7.79, 8.84], [5.4, 6.23, 9.3], [1.35, 8.57, 11.0], [4.05, 8.57, 11.0], [2.7, 6.23, 11.0], [5.4, 6.23, 12.65], [2.7, 4.66, 13.17], [2.7, 7.8, 13.58], [6.74, 5.49, 15.45], [4.05, 5.47, 15.33], [5.41, 7.81, 15.44], [2.7, 7.75, 16.76], [5.28, 6.23, 17.7], [2.7, 4.62, 18.02], [6.3, 0.33, 34.24], [6.3, 2.41, 32.88], [6.31, 4.48, 29.76], [6.31, 0.33, 28.41], [6.31, 2.4, 25.84], [6.31, 4.47, 24.49], [1.24, 9.26, 21.37], [6.26, 2.66, 19.42], [8.1, 3.45, 34.24], [-2.69, 5.53, 32.88], [-2.69, 7.6, 29.76], [8.11, 3.44, 28.41], [-2.69, 5.52, 25.84], [-2.68, 7.6, 24.48], [8.11, 3.0, 21.04], [-2.68, 5.48, 20.67], [-0.89, 6.57, 34.24], [-0.89, 8.64, 32.88], [4.51, 1.37, 29.76], [-0.89, 6.56, 28.41], [-0.89, 8.64, 25.84], [4.53, 1.37, 24.48], [-0.77, 6.43, 21.82], [-1.09, 8.51, 20.58], [9.9, 0.33, 34.24], [-0.89, 2.41, 32.88], [-0.89, 4.48, 29.76], [9.91, 0.33, 28.41], [-0.89, 2.4, 25.84], [-0.89, 4.47, 24.49], [4.21, 9.25, 21.33], [-0.83, 2.67, 19.43], [0.91, 3.45, 34.24], [0.91, 5.53, 32.88], [0.91, 7.6, 29.76], [0.91, 3.44, 28.41], [0.91, 5.52, 25.84], [0.93, 7.6, 24.49], [0.89, 3.63, 21.01], [0.86, 5.94, 19.96], [2.71, 6.57, 34.24], [2.71, 8.64, 32.88], [8.11, 1.37, 29.76], [2.71, 6.56, 28.41], [2.71, 8.64, 25.84], [8.11, 1.37, 24.48], [2.73, 7.19, 21.63], [2.7, 9.01, 19.3], [2.71, 0.33, 34.24], [2.71, 2.41, 32.88], [2.71, 4.48, 29.76], [2.71, 0.33, 28.41], [2.71, 2.4, 25.84], [2.71, 4.48, 24.47], [2.71, 0.53, 21.87], [2.72, 2.24, 20.0], [4.51, 3.45, 34.24], [4.51, 5.53, 32.88], [4.51, 7.6, 29.76], [4.51, 3.44, 28.41], [4.51, 5.52, 25.84], [4.49, 7.6, 24.49], [4.54, 3.62, 21.01], [4.57, 5.92, 19.97], [6.3, 6.57, 34.24], [-4.49, 8.64, 32.88], [0.91, 1.37, 29.76], [6.31, 6.56, 28.41], [-4.49, 8.64, 25.84], [0.9, 1.37, 24.49], [6.21, 6.44, 21.81], [-4.25, 8.5, 20.54]], "relaxed_positions_A": [[1.38, 2.33, 6.72], [4.03, 2.33, 6.72], [2.7, 0.03, 6.72], [0.0, 0.0, 7.83], [-0.0, 3.11, 8.84], [2.7, 1.56, 9.3], [-1.35, 3.9, 11.0], [1.35, 3.9, 11.0], [0.0, 1.56, 11.0], [2.7, 1.56, 12.65], [-5.35, 9.32, 13.19], [-0.0, 3.12, 13.6], [4.05, 0.76, 15.46], [1.36, 0.77, 15.45], [2.71, 3.11, 15.37], [-0.01, 3.12, 16.75], [2.7, 1.62, 17.69], [10.77, 0.02, 18.1], [-1.32, 7.0, 6.72], [1.33, 7.0, 6.72], [-0.0, 4.71, 6.72], [-2.7, 4.68, 7.83], [-2.7, 7.79, 8.84], [0.0, 6.23, 9.3], [-4.05, 8.57, 11.0], [-1.35, 8.57, 11.0], [-2.7, 6.23, 11.0], [0.0, 6.23, 12.65], [-2.7, 4.69, 13.19], [-2.71, 7.8, 13.67], [1.35, 5.45, 15.39], [-1.35, 5.5, 15.43], [0.01, 7.8, 15.44], [-2.69, 7.79, 16.93], [0.06, 6.23, 17.72], [8.11, 4.61, 17.99], [6.77, 2.33, 6.72], [9.42, 2.33, 6.72], [8.1, 0.03, 6.72], [5.4, 0.0, 7.83], [5.4, 3.11, 8.84], [8.1, 1.56, 9.3], [4.05, 3.9, 11.0], [6.75, 3.9, 11.0], [5.4, 1.56, 11.0], [8.1, 1.56, 12.65], [-0.06, 9.32, 13.19], [5.38, 3.12, 13.6], [9.45, 0.81, 15.31], [6.75, 0.81, 15.3], [8.1, 3.14, 15.39], [5.43, 3.12, 16.75], [8.09, 1.48, 17.61], [5.42, 0.02, 18.1], [4.07, 7.0, 6.72], [6.72, 7.0, 6.72], [5.4, 4.71, 6.72], [2.7, 4.68, 7.83], [2.7, 7.79, 8.84], [5.4, 6.23, 9.3], [1.35, 8.57, 11.0], [4.05, 8.57, 11.0], [2.7, 6.23, 11.0], [5.4, 6.23, 12.65], [2.69, 4.68, 13.17], [2.69, 7.8, 13.6], [6.75, 5.49, 15.43], [4.06, 5.46, 15.37], [5.4, 7.81, 15.46], [2.71, 7.78, 16.73], [5.34, 6.22, 17.72], [2.71, 4.64, 17.97], [6.29, 0.35, 34.15], [6.29, 2.42, 32.79], [6.29, 4.5, 29.67], [6.29, 0.34, 28.32], [6.29, 2.42, 25.75], [6.3, 4.47, 24.41], [1.21, 9.39, 21.39], [6.22, 2.64, 19.46], [8.09, 3.46, 34.15], [-2.71, 5.54, 32.79], [-2.7, 7.61, 29.67], [8.09, 3.46, 28.32], [-2.7, 5.53, 25.75], [-2.7, 7.62, 24.37], [8.1, 3.11, 21.05], [-2.7, 5.59, 20.66], [-0.91, 6.58, 34.15], [-0.91, 8.66, 32.79], [4.49, 1.38, 29.67], [-0.9, 6.57, 28.32], [-0.9, 8.65, 25.75], [4.51, 1.38, 24.4], [-0.79, 6.43, 21.87], [-1.03, 8.57, 20.72], [9.89, 0.35, 34.15], [-0.91, 2.42, 32.79], [-0.9, 4.5, 29.67], [9.89, 0.34, 28.32], [-0.9, 2.42, 25.75], [-0.9, 4.47, 24.4], [4.2, 9.38, 21.41], [-0.81, 2.64, 19.46], [0.89, 3.46, 34.15], [0.89, 5.54, 32.79], [0.9, 7.61, 29.67], [0.9, 3.46, 28.32], [0.9, 5.53, 25.75], [0.91, 7.62, 24.4], [0.88, 3.62, 21.06], [0.82, 5.92, 19.97], [2.69, 6.58, 34.15], [2.69, 8.66, 32.79], [8.09, 1.38, 29.67], [2.7, 6.57, 28.32], [2.69, 8.65, 25.75], [8.1, 1.38, 24.4], [2.72, 7.23, 21.62], [2.7, 8.99, 19.27], [2.69, 0.35, 34.15], [2.69, 2.42, 32.79], [2.7, 4.5, 29.67], [2.7, 0.34, 28.32], [2.69, 2.42, 25.75], [2.7, 4.5, 24.38], [2.69, 0.57, 21.95], [2.71, 2.26, 19.97], [4.49, 3.46, 34.15], [4.49, 5.54, 32.79], [4.49, 7.61, 29.67], [4.49, 3.46, 28.32], [4.49, 5.53, 25.75], [4.48, 7.62, 24.4], [4.51, 3.62, 21.06], [4.58, 5.91, 19.98], [6.29, 6.58, 34.15], [-4.5, 8.66, 32.79], [0.9, 1.38, 29.67], [6.29, 6.57, 28.32], [-4.5, 8.65, 25.75], [0.88, 1.38, 24.4], [6.19, 6.42, 21.87], [-4.35, 8.56, 20.72]], "largest_force_eV_per_A": 0.036}, "notes_on_the_results": {"warnings": ["As has few states at its Fermi level, which its faces, strain or doping can therefore move, and it's calculated without spin–orbit coupling.", "The joined cell has rearranged, moving an atom of As in As by 1.3 Å, and another search could end elsewhere."]}, "run_times": ["structure search with the learned potential PET-MAD and D3 (144 atoms): 274 s on 16 vCPUs (AMD EPYC).", "r²SCAN+rVV10 relaxation of a slab in our DFT code, 7 runs (72 to 144 atoms): 78 to 917 s each on 16 vCPUs (Intel Xeon).", "r²SCAN+rVV10 single point of a slab in our DFT code, 3 runs (144 atoms): 351 to 859 s each on 60 vCPUs (AMD EPYC, Intel Xeon).", "r²SCAN+rVV10 single point of a slab in our DFT code, 4 runs (72 atoms): 200 to 325 s each on 16 vCPUs (Intel Xeon)."]}